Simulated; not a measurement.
{"formula": "TiPt4Al3", "space_group": "Pmma", "property": "optical response and colour of a metal", "method": {"name": "r²SCAN", "program": "dft", "known_error": "In our tests on 21 metals, its reflectance near 633 nm missed the measured one by 4 percentage points in the median, but by 19 to 28 in copper, TiN and AuAl₂, and in an earlier test by 38 in VN."}, "notes": ["The spectrum is that of independent particles, without local fields or spin–orbit coupling. The free electrons' damping isn't calculated, but taken as 0.1 eV. The transitions between bands are smeared by 0.1 eV, and their lifetimes, which would smooth peaks and dips, are left out.", "A reflectance is a flat surface's at normal incidence, and the colour is that of its mirror reflection in daylight. They and ε are means over polarisations. The film is free-standing and has that mean ε, and the sunlight is AM1.5G. The sphere is far smaller than the wavelength, and a value for a range is a mean over photon energy.", "The lowest plasmon is taken as the first energy at which ε₁ rises through zero with an ε₂ under 2, or under 5 if that zero is sharp. The strongest peak of energy loss can lie far higher. Over 8 eV ε₁ often grazes zero, so the plasmon can be many eV wide, and another zero could have counted. Its energy hasn't been tested against measurement."], "values": {"unscreened_plasma_energy_of_free_electrons_eV": 3.16, "least_unscreened_plasma_energy_over_polarisations_eV": 2.18, "polarisation_of_plasmon_and_onset": "along c", "lowest_plasmon_eV": 18.7, "interband_onset_eV": null, "reflectance_percent": {"450 nm": 49, "550 nm": 52, "633 nm": 53, "650 nm": 54}, "permittivity_at_633_nm": {"ε1": 0.71, "ε2": 20}, "interband_ε2": {"0.5 eV": 77, "0.75 eV": 49, "1 eV": 42, "1.25 eV": 33, "1.5 eV": 27, "2 eV": 20, "3 eV": 13, "5 eV": 9.8}, "colour_CIELAB": {"L*": 78, "a*": 0, "b*": 3, "C*": 3}, "sunlight_absorbed_by_an_opaque_piece_percent": 42, "daylight_through_a_10_nm_film_percent": 23, "width_of_hyperbolic_range_eV": 0.0, "absorption_of_a_small_sphere_in_water_um2_per_um3": {"400 to 700 nm": 14, "700 to 1350 nm": 4.7}, "mean_interband_ε2_from_800_to_2500_nm": 43}, "structure": {"cell": {"a": 9.106, "b": 5.604, "c": 4.611}, "sites": [["Ti", "2a", 0, 0, 0], ["Pt", "4h", 0, 0.2512, 0.5], ["Pt", "4k", 0.25, 0.2495, 0.0905], ["Al", "2b", 0, 0.5, 0], ["Al", "2e", 0.25, 0, 0.5793], ["Al", "2f", 0.25, 0.5, 0.5892]], "relaxed_in": "r²SCAN", "starting_structure": "a calculated one from the Alexandria database"}, "ground_state": {"method": "r²SCAN", "program": "dft", "energy_above_hull_meV_per_atom": 77, "magnetic_order": "none"}, "notes_on_the_results": {"notes": ["The free electrons' plasma energy is 3.16 eV (3.5 along a, 2.2 along b and 3.6 along c). The plasmon is given for light polarised along c, where the crystal conducts best. That polarisation's ε₁ first rises through zero at 1.92 eV, but with an ε₂ of 23 that is too damped to count as a plasmon. The lowest zero that is sharp, or has little loss, is the plasmon at 18.70 eV.", "For light polarised along c, the ε₂ of the transitions between bands is already over 1 at 0.3 eV, the lowest energy that is looked at, so no onset is given. A clear window, in which it stays under 1 just above the plasmon, is looked for only where the plasmon lies under 5 eV.", "At 633 nm, by axis, ε is −0.65 + 21i along a, 2.5 + 17i along b and 0.25 + 24i along c. Depending on the polarisation, it reflects 55% along a, 48% along b and 56% along c, a contrast of 8 points.", "The absorption of a small sphere of it in water has no strong, clear peak between 0.5 and 5 eV, but rises to 48 μm² per μm³ by 5 eV. The sphere's plasmon needs ε₁ near −3.5 and a small ε₂.", "From 0.60 eV to 3.55 eV, ε₁ is negative for one polarisation and positive for another, and that is the widest of several such stretches. But to count as hyperbolic it has to be larger in size than ε₂ in both, and no such range is 0.05 eV wide. Within that stretch it comes nearest at 1.12 eV, where ε is −15 + 39i along a, 14 + 30i along b and −10 + 45i along c."]}, "run_times": {"this_property": ["r²SCAN single point with independent-particle optics (16 atoms, 252 k-points, 126-point k-mesh for the optics, 218 bands, k·p interpolation between the k-points): 4.2 min on 4 vCPUs (Intel Xeon)."]}}